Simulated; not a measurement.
{"formula": "HfMoGe", "space_group": "Pnma", "property": "orbital make-up of the electronic states", "method": {"name": "r²SCAN, with Löwdin's projections of the states", "program": "our DFT code", "known_error": "In our tests on 61 crystals, our DFT code and VASP agreed within 0.05 eV on a centre and 1 point on a share nine times in ten, but another choice of orbitals often changes a share by 10 to 60% of itself, and typically moves a centre by 0.1 eV, or by 0.3 for an early metal's d and 0.7 for a metal's p."}, "notes": ["Our DFT code projects the states on free atoms' orbitals, made orthogonal by Löwdin's method, and our own script averages over energy, so counts and shares are approximate.", "A shell's centre is the mean energy of the middle 80% of its filled states, over all its element's atoms, and its marks are the means around their 10% and 90% points. Its count includes its share of the bonds, so a formally empty shell has one too.", "Energies are from the Fermi level, and states are counted down to −17 eV. A shell may have gaps between its marks, so its centre is a mean and needn't be a level. Weight in a distant band can pull a mark far out, and the centre too.", "Densities of states are of both spins, and are converged to about 5%, except beside narrow peaks and in dips. Those at the Fermi level are averaged over about 0.1 eV, so beside a steep edge they take in its tail.", "The rest of the states lies in shells that aren't named, such as most elements' outer s, or in no orbital, as between the atoms. Most metals' empty p shells aren't projected on, so their neighbours' counts and shares take in part of that weight.", "These states are calculated without spin–orbit coupling, which would split Hf 5d."], "structure": {"cell": {"a": 6.971, "b": 3.535, "c": 8.313}, "sites": [["Hf", "4c", 0.0492, 0.25, 0.1669], ["Mo", "4c", 0.1316, 0.25, 0.5619], ["Ge", "4c", 0.2515, 0.25, 0.8618]], "relaxed_in": "r²SCAN", "starting_structure": "a calculated one from the Materials Project"}, "values": {"filled_shells": {"Hf 5d": {"electrons_per_atom": 3.1, "centre_eV": -2.7, "lower_mark_eV": -7.0, "upper_mark_eV": -0.9}, "Mo 4d": {"electrons_per_atom": 5.3, "centre_eV": -2.71, "lower_mark_eV": -5.4, "upper_mark_eV": -1.0}, "Ge 4s": {"electrons_per_atom": 1.2, "centre_eV": -9.96, "lower_mark_eV": -10.9, "upper_mark_eV": -6.9}, "Ge 4p": {"electrons_per_atom": 3.0, "centre_eV": -3.9, "lower_mark_eV": -5.8, "upper_mark_eV": -1.8}}, "states_at_the_fermi_level_per_eV_per_atom": 0.36, "mean_states_per_eV_per_atom_in_ranges_from_the_fermi_level": {"−1.5 to 0 eV": 0.38, "−0.3 to 0 eV": 0.36, "0 to 0.3 eV": 0.42, "0 to 1.5 eV": 0.75}, "shares_at_the_fermi_level_percent": {"Mo 4d": 52, "Hf 5d": 37, "Ge 4p": 7, "Ge 4s": 1, "the rest": 4}, "states_at_the_fermi_level_per_eV_per_atom_of_its_element": {"Hf 5d": 0.4, "Mo 4d": 0.57, "Ge 4s": 0.006, "Ge 4p": 0.074}}, "ground_state": {"method": "r²SCAN", "program": "our DFT code", "energy_above_hull_meV_per_atom": 0, "magnetic_order": "none"}, "notes_on_the_results": {"notes": ["Within 1.5 eV of the Fermi level the density of states, per eV and atom and averaged over about 0.1 eV, is highest (1.06) at +1.35 eV. Within 1.5 eV of the Fermi level it is lowest (0.18) at −0.55 eV."]}, "run_times": {"this_property": ["Our DFT code, r²SCAN single point with density of states (12 atoms, 250 k-points, 1,520-point k-mesh for the density of states): 52 s on 16 vCPUs (AMD EPYC)."]}}